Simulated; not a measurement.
{"subject": "A step of wet etching: the Si–O bond of SiF₃–OSi(OSiH₃)₃, attacked in water by H₃PO₄, with 3 further water molecules", "context": "The cluster is a free molecule that stands for one site of SiO₂, with no lattice to hold it. The etchant is met in hot phosphoric acid. Clusters and etchants are crossed systematically, so this needn't be a workable etch, and one step's rate isn't a film's etch rate.", "cluster_smiles": "F[Si:1](F)(F)[O:2][Si](O[SiH3])(O[SiH3])O[SiH3]", "etchant_smiles": "[OH:3]P(O)(O)=O", "numbered_atoms": "1 is the centre, 2 leaves it, and 3 or an atom like it attacks. Protons on N, O, S and halogens are free to move, so the names are of the starting forms.", "total_charge": 0, "method": {"search": "A learned potential (OrbMol-v2), with a correction for the solvent that we fitted to DFT, searched at random for the complexes, intermediates and saddles, with protons passing directly or by way of the other molecules. It kept only paths on which the named etchant breaks the named bond, though a water may bind the centre too, and which leave the cluster's other bonds whole. So an attack by another of the molecules, on another bond or on a capping group may be faster. Most of that search ran on a quicker network that we taught to copy the potential, which then refined the lowest. All structures are closed shells, so no path by way of radicals, or of the solid's own electrons and holes, was searched.", "structures_and_vibrations": "B3LYP-D4 in PySCF, in a C-PCM continuum of water with SMD's radii (but at least 2 Å for metals), then converged the lowest candidates, followed each saddle downhill to both its ends by relaxations in short steps, and gave the vibrations, by differences of its forces. Its basis is def2-SVP on H to F, and def2-TZVP on heavier atoms without the main groups' f functions, with diffuse functions on N, chalcogens and halogens. Every structure, vibration and energy here is from DFT or beyond. ", "energies": "Final energies are single points by PySCF, in the def2-TZVPD basis with density fitting, in SMD's continuum of water at 25 °C, with SMD18's radii for Br and I and at least 2 Å for each metal. Elements past Kr have def2's scalar-relativistic core potentials, and there is no other relativity, no spin–orbit coupling and no counterpoise correction. The second continuum is C-PCM, with 1.2 times the van der Waals radii (1.32 Å for H, and at least 2.4 Å for metals) and no surface tensions. The values in a vacuum are on the same structures. There most ions with two or more negative charges don't bind their last electrons, which only the basis holds in. CCSD(T) is a composite estimate of its basis limit in a vacuum, with ωB97M-V's solvation energy added: Hartree–Fock in quadruple zeta, MP2's correlation extrapolated from triple and quadruple zeta (both by PySCF), and Psi4's DLPNO-CCSD(T) less its local MP2 in triple zeta, with its normal cut-offs, but for a tight one on pairs and looser ones on triples. The bases are jun-cc-pV(n+d)Z for H, B to F and Al to Cl, cc-pwCVnZ for the d block, and aug-cc-pwCVnZ less its highest diffuse shell for the heavier p block, with core potentials from Cu on. The d block's outer cores and the heavier p block's d shells are correlated, and other cores are frozen. On 14 small reactions of ours, the local approximation was 0.014 eV (0.6% of their mean size) from canonical CCSD(T) on average, and at most 0.04 eV (3%), and bound every complex a little too weakly.", "charges_and_bond_orders": "Charges, Wiberg's bond orders (both in intrinsic atomic orbitals) and frontier levels are ωB97M-V's in SMD. Atoms are numbered by their lines in that point's own structure, and angles are in degrees.", "free_energies": "A free energy adds to each method's energy the zero-point and thermal terms of a rigid rotor and harmonic oscillator, with Grimme's free-rotor entropy for soft modes, at 1 mol/L. Each state is the lowest arrangement that was found for it, with no symmetry number or entropy of conformers, so values are for one bond. Changes of conformer and of hydrogen bonds, the moves of protons away from an intermediate's centre or within the reactants' and products' complexes, and a metal's uptake of water are all taken to be fast.", "barriers_and_rates": "The barrier is the largest rise in free energy along the path, from the separate reactants, their complex, or any intermediate that is reached before that rise's top. B3LYP-D4, with estimated thermal terms, judges which minima off the path are so reached. But where such a minimum seemed deep enough to raise the barrier, and its way in lay within about 30 kJ/mol of that top, ωB97M-V at 25 °C settles it for all methods. Every method's barrier is along the path that is lowest by ωB97M-V, which needn't be its own lowest. Rates are Eyring's, with no tunnelling or recrossing. The continuum is that of pure water at 25 °C at every temperature, which is a rough stand-in for a hot or concentrated bath, and its own entropy is counted in the energy. Bringing molecules together costs a gas's entropy here, so a barrier from the separate reactants probably grows too fast with temperature, by roughly 15 kJ/mol in 100 K, and these rates give no reliable activation energy."}, "known_errors": "These calculations missed their check against measurements, in every method. On 31 measured rates of molecules in water, ωB97M-V's barriers are 13 kJ/mol (17%) off on average, which is over a hundredfold in rate. It orders 49 of 53 clearly different pairs of molecules' rates rightly, but its differences are about as far off as the measured ones are large. Against 19 etch rates of Si, Ge and their compounds, each taken as one site's barrier, it's 27 kJ/mol (30%) off, and orders only 16 of 21 clear pairs rightly, so it doesn't predict selectivities. Its 22 activation energies are 30 kJ/mol (51%) too low on average. No molecule tested an oxidation, fluoride's attack on Si, or any bond of Si or Ge but Si–O, and nothing tested HfO₂, ZrO₂, a low-k film or any III–V compound but AlN. For Si–O bonds, ωB97M-V's barriers are 13 kJ/mol (19%) too high on average for four methylsiloxanes with H₃O⁺ and OH⁻, but 30 (30%) too low against six etch rates of silica. In our own tests, three new searches in place of the one, with an earlier and less thorough way of following them up, moved 102 barriers by 4 kJ/mol (6%) on average, 13 of them by over 10, and by at most 26. Converging and vibrating the structures again in a triple-zeta basis on every atom moved 21 smaller cases' barriers by 1.2 kJ/mol (1.4%) on average, and by at most 4. The forces leave out the grid's response. Adding it, on a finer grid, moved 34 structures' free energies by 0.3 kJ/mol on average (0.4% of a typical barrier), and by at most 3.", "separate_reactants": {"about": "The zero of every level is the cluster alone at 1 mol/L, and the etchant together with its waters at 1 mol/L, each in the continuum.", "cluster": {"centre": "Si2", "centre's_charge": 2.15, "centre's_neighbours": [{"atoms": "Si2–O5", "group": "O(Si), which leaves", "length_ang": 1.575, "bond_order": 0.79, "charge": -1.02, "hydrogen_bonds_accepted": 0}, {"atoms": "Si2–F1", "group": "F", "length_ang": 1.583, "bond_order": 0.67, "charge": -0.56, "hydrogen_bonds_accepted": 0, "angle_from_the_leaving_atom": 112}, {"atoms": "Si2–F3", "group": "F", "length_ang": 1.584, "bond_order": 0.66, "charge": -0.56, "hydrogen_bonds_accepted": 0, "angle_from_the_leaving_atom": 112}, {"atoms": "Si2–F4", "group": "F", "length_ang": 1.583, "bond_order": 0.67, "charge": -0.56, "hydrogen_bonds_accepted": 0, "angle_from_the_leaving_atom": 112}], "highest_filled_eV": -11.067, "lowest_empty_eV": 0.544}, "etchant_with_its_waters": {"molecules": "H₃PO₄ + 3 H₂O", "highest_filled_eV": -11.023, "imaginary_modes_counted_as_real_per_cm": ["14i"]}}, "mechanism": "associative: the centre takes a new group, and the bond breaks afterwards", "lowest_path_found": [{"point": "the reactants' complex", "molecules": "Si₅H₉O₄F₃ + H₃PO₄ + 3 H₂O", "free_energy_at_25_C_kJ_per_mol": {"ωB97M-V": 18.7, "PBE0-D3(BJ)": 20.4, "r²SCAN-D4": 14.2, "LC-ωPBE-D3(BJ)": 21.0, "ωB97M-V in C-PCM": 17.3}, "energy_without_thermal_terms_by_ωB97M-V_kJ_per_mol": -54.5, "centre": "Si2", "centre's_charge": 2.12, "centre's_neighbours": [{"atoms": "Si2–O5", "group": "O(Si), which leaves", "length_ang": 1.589, "bond_order": 0.76, "charge": -1.01, "hydrogen_bonds_accepted": 0}, {"atoms": "Si2–F1", "group": "F", "length_ang": 1.6, "bond_order": 0.64, "charge": -0.58, "hydrogen_bonds_accepted": 0, "angle_from_the_leaving_atom": 106}, {"atoms": "Si2–F3", "group": "F", "length_ang": 1.584, "bond_order": 0.66, "charge": -0.56, "hydrogen_bonds_accepted": 0, "angle_from_the_leaving_atom": 116}, {"atoms": "Si2–F4", "group": "F", "length_ang": 1.584, "bond_order": 0.66, "charge": -0.56, "hydrogen_bonds_accepted": 0, "angle_from_the_leaving_atom": 117}], "imaginary_modes_counted_as_real_per_cm": ["25i"]}, {"point": "saddle 1", "what": "Between the two ends of its descents, Si2–O17 forms.", "unstable_mode_per_cm": "147i", "that_mode_mostly_changes": ["Si2–O17"], "free_energy_at_25_C_kJ_per_mol": {"ωB97M-V": 18.0, "PBE0-D3(BJ)": 19.9, "r²SCAN-D4": 14.1, "LC-ωPBE-D3(BJ)": 19.7, "ωB97M-V in C-PCM": 17.8}, "energy_without_thermal_terms_by_ωB97M-V_kJ_per_mol": -53.8, "note": "By ωB97M-V, with the thermal terms, it lies under a neighbouring minimum, and so is no barrier from that side.", "centre": "Si2", "centre's_charge": 2.08, "centre's_neighbours": [{"atoms": "Si2–O5", "group": "O(Si), which leaves", "length_ang": 1.603, "bond_order": 0.74, "charge": -1.01, "hydrogen_bonds_accepted": 0}, {"atoms": "Si2–F1", "group": "F", "length_ang": 1.622, "bond_order": 0.6, "charge": -0.6, "hydrogen_bonds_accepted": 0, "angle_from_the_leaving_atom": 100}, {"atoms": "Si2–F3", "group": "F", "length_ang": 1.596, "bond_order": 0.65, "charge": -0.57, "hydrogen_bonds_accepted": 0, "angle_from_the_leaving_atom": 119}, {"atoms": "Si2–F4", "group": "F", "length_ang": 1.595, "bond_order": 0.64, "charge": -0.57, "hydrogen_bonds_accepted": 0, "angle_from_the_leaving_atom": 119}, {"atoms": "Si2–O17", "group": "O(P)", "length_ang": 2.278, "bond_order": 0.22, "charge": -0.99, "hydrogen_bonds_accepted": 1, "angle_from_the_leaving_atom": 83}]}, {"point": "intermediate 1", "what": "an adduct", "molecules": "Si₅H₁₂PO₈F₃ + 3 H₂O", "free_energy_at_25_C_kJ_per_mol": {"ωB97M-V": 6.0, "PBE0-D3(BJ)": 3.2, "r²SCAN-D4": -0.2, "LC-ωPBE-D3(BJ)": 1.5, "ωB97M-V in C-PCM": 6.0}, "energy_without_thermal_terms_by_ωB97M-V_kJ_per_mol": -66.8, "centre": "Si2", "centre's_charge": 2.03, "centre's_neighbours": [{"atoms": "Si2–O5", "group": "O(Si), which leaves", "length_ang": 1.641, "bond_order": 0.68, "charge": -1.01, "hydrogen_bonds_accepted": 0}, {"atoms": "Si2–F1", "group": "F", "length_ang": 1.668, "bond_order": 0.55, "charge": -0.63, "hydrogen_bonds_accepted": 0, "angle_from_the_leaving_atom": 93}, {"atoms": "Si2–F3", "group": "F", "length_ang": 1.627, "bond_order": 0.61, "charge": -0.59, "hydrogen_bonds_accepted": 0, "angle_from_the_leaving_atom": 120}, {"atoms": "Si2–F4", "group": "F", "length_ang": 1.637, "bond_order": 0.58, "charge": -0.57, "hydrogen_bonds_accepted": 1, "angle_from_the_leaving_atom": 119}, {"atoms": "Si2–O17", "group": "O(P)", "length_ang": 1.815, "bond_order": 0.47, "charge": -0.97, "hydrogen_bonds_accepted": 0, "angle_from_the_leaving_atom": 91}]}, {"point": "saddle 2", "what": "Between the two ends of its descents, H38 moves from O20 to O5.", "unstable_mode_per_cm": "494i", "that_mode_mostly_changes": ["O20–H38", "O5–H38"], "free_energy_at_25_C_kJ_per_mol": {"ωB97M-V": 34.2, "PBE0-D3(BJ)": 34.8, "r²SCAN-D4": 26.6, "LC-ωPBE-D3(BJ)": 29.2, "ωB97M-V in C-PCM": 44.8}, "energy_without_thermal_terms_by_ωB97M-V_kJ_per_mol": -35.2, "note": "By ωB97M-V, with the thermal terms, it lies under a neighbouring minimum, and so is no barrier from that side.", "centre": "Si2", "centre's_charge": 2.04, "centre's_neighbours": [{"atoms": "Si2–O5", "group": "OH(Si), which leaves", "length_ang": 1.843, "bond_order": 0.45, "charge": -0.9, "hydrogen_bonds_accepted": 0}, {"atoms": "Si2–F1", "group": "F", "length_ang": 1.659, "bond_order": 0.57, "charge": -0.62, "hydrogen_bonds_accepted": 0, "angle_from_the_leaving_atom": 174}, {"atoms": "Si2–F3", "group": "F", "length_ang": 1.629, "bond_order": 0.59, "charge": -0.57, "hydrogen_bonds_accepted": 0, "angle_from_the_leaving_atom": 86}, {"atoms": "Si2–F4", "group": "F", "length_ang": 1.622, "bond_order": 0.62, "charge": -0.59, "hydrogen_bonds_accepted": 0, "angle_from_the_leaving_atom": 87}, {"atoms": "Si2–O13", "group": "O(P)", "length_ang": 1.652, "bond_order": 0.65, "charge": -0.98, "hydrogen_bonds_accepted": 0, "angle_from_the_leaving_atom": 93}], "other_changing_bonds": [{"atoms": "O5–H38", "length_ang": 1.17, "bond_order": 0.45}, {"atoms": "O20–H38", "length_ang": 1.257, "bond_order": 0.38}]}, {"point": "intermediate 2", "what": "an adduct", "molecules": "Si₅H₁₂PO₈F₃ + 3 H₂O", "free_energy_at_25_C_kJ_per_mol": {"ωB97M-V": 38.6, "PBE0-D3(BJ)": 40.2, "r²SCAN-D4": 34.4, "LC-ωPBE-D3(BJ)": 35.1, "ωB97M-V in C-PCM": 47.5}, "energy_without_thermal_terms_by_ωB97M-V_kJ_per_mol": -37.6, "centre": "Si2", "centre's_charge": 2.05, "centre's_neighbours": [{"atoms": "Si2–O5", "group": "OH(Si), which leaves", "length_ang": 1.897, "bond_order": 0.4, "charge": -0.85, "hydrogen_bonds_accepted": 0}, {"atoms": "Si2–F1", "group": "F", "length_ang": 1.65, "bond_order": 0.58, "charge": -0.62, "hydrogen_bonds_accepted": 0, "angle_from_the_leaving_atom": 173}, {"atoms": "Si2–F3", "group": "F", "length_ang": 1.623, "bond_order": 0.6, "charge": -0.57, "hydrogen_bonds_accepted": 0, "angle_from_the_leaving_atom": 84}, {"atoms": "Si2–F4", "group": "F", "length_ang": 1.615, "bond_order": 0.63, "charge": -0.58, "hydrogen_bonds_accepted": 0, "angle_from_the_leaving_atom": 85}, {"atoms": "Si2–O13", "group": "O(P)", "length_ang": 1.64, "bond_order": 0.67, "charge": -0.98, "hydrogen_bonds_accepted": 0, "angle_from_the_leaving_atom": 92}]}, {"point": "saddle 3", "what": "Between the two ends of its descents, Si2–O5 breaks.", "unstable_mode_per_cm": "155i", "that_mode_mostly_changes": ["Si2–O5"], "free_energy_at_25_C_kJ_per_mol": {"ωB97M-V": 46.7, "PBE0-D3(BJ)": 48.6, "r²SCAN-D4": 43.0, "LC-ωPBE-D3(BJ)": 47.4, "ωB97M-V in C-PCM": 52.0}, "energy_without_thermal_terms_by_ωB97M-V_kJ_per_mol": -27.3, "centre": "Si2", "centre's_charge": 2.09, "centre's_neighbours": [{"atoms": "Si2–O5", "group": "OH(Si), which leaves", "length_ang": 2.279, "bond_order": 0.21, "charge": -0.87, "hydrogen_bonds_accepted": 0}, {"atoms": "Si2–F1", "group": "F", "length_ang": 1.615, "bond_order": 0.62, "charge": -0.59, "hydrogen_bonds_accepted": 0, "angle_from_the_leaving_atom": 175}, {"atoms": "Si2–F3", "group": "F", "length_ang": 1.594, "bond_order": 0.64, "charge": -0.55, "hydrogen_bonds_accepted": 0, "angle_from_the_leaving_atom": 79}, {"atoms": "Si2–F4", "group": "F", "length_ang": 1.59, "bond_order": 0.66, "charge": -0.56, "hydrogen_bonds_accepted": 0, "angle_from_the_leaving_atom": 79}, {"atoms": "Si2–O13", "group": "O(P)", "length_ang": 1.611, "bond_order": 0.71, "charge": -0.98, "hydrogen_bonds_accepted": 0, "angle_from_the_leaving_atom": 84}]}, {"point": "the products' complex", "molecules": "SiH₃PO₅F₃⁻ + Si₄H₁₀O₄ + H₃O⁺ + H₂O", "free_energy_at_25_C_kJ_per_mol": {"ωB97M-V": 28.0, "PBE0-D3(BJ)": 26.2, "r²SCAN-D4": 21.3, "LC-ωPBE-D3(BJ)": 21.3, "ωB97M-V in C-PCM": 36.3}, "energy_without_thermal_terms_by_ωB97M-V_kJ_per_mol": -52.2, "centre": "Si2", "centre's_charge": 2.02, "centre's_neighbours": [{"atoms": "Si2–O5", "group": "OH(Si), which leaves", "length_ang": 3.848, "bond_order": 0, "charge": -0.89, "hydrogen_bonds_accepted": 1}, {"atoms": "Si2–F1", "group": "F", "length_ang": 1.633, "bond_order": 0.59, "charge": -0.59, "hydrogen_bonds_accepted": 0}, {"atoms": "Si2–F3", "group": "F", "length_ang": 1.628, "bond_order": 0.6, "charge": -0.59, "hydrogen_bonds_accepted": 0}, {"atoms": "Si2–F4", "group": "F", "length_ang": 1.683, "bond_order": 0.54, "charge": -0.64, "hydrogen_bonds_accepted": 0}, {"atoms": "Si2–O15", "group": "O(P)", "length_ang": 1.784, "bond_order": 0.49, "charge": -0.97, "hydrogen_bonds_accepted": 0}, {"atoms": "Si2–O20", "group": "OH", "length_ang": 1.664, "bond_order": 0.69, "charge": -0.86, "hydrogen_bonds_accepted": 1}]}], "barrier": {"at_25_C_kJ_per_mol": {"ωB97M-V": 46.7, "PBE0-D3(BJ)": 48.6, "r²SCAN-D4": 43.1, "LC-ωPBE-D3(BJ)": 47.4, "ωB97M-V in C-PCM": 52.0}, "range_over_the_methods_kJ_per_mol": 8.9, "that_range_as_percent_of_ωB97M-V's_barrier": 19, "by_ωB97M-V_it_runs": "from the separate reactants to saddle 3", "its_parts_by_ωB97M-V_kJ_per_mol": {"energy_in_a_vacuum": -109.6, "the_continuum": 82.3, "zero_point_energy": 8.6, "thermal_enthalpy": -3.4, "minus_T_times_entropy": 68.9}, "the_same_rise_by_the_structures'_B3LYP-D4_kJ_per_mol": 37.2}, "rates": [{"celsius": 25, "barrier_by_ωB97M-V_kJ_per_mol": 46.7, "log10_of_the_rate_per_second_with_1_mol_per_L_of_etchant": {"ωB97M-V": 4.6, "PBE0-D3(BJ)": 4.3, "r²SCAN-D4": 5.2, "LC-ωPBE-D3(BJ)": 4.5, "ωB97M-V in C-PCM": 3.7}, "log10_of_the_dilute_rate_constant_from_the_separate_reactants_by_ωB97M-V_L_per_mol_s": 4.6}, {"celsius": 80, "barrier_by_ωB97M-V_kJ_per_mol": 59.1, "log10_of_the_rate_per_second_with_1_mol_per_L_of_etchant": {"ωB97M-V": 4.1, "PBE0-D3(BJ)": 3.8, "r²SCAN-D4": 4.7, "LC-ωPBE-D3(BJ)": 4.0, "ωB97M-V in C-PCM": 3.3}}, {"celsius": 160, "barrier_by_ωB97M-V_kJ_per_mol": 77.0, "log10_of_the_rate_per_second_with_1_mol_per_L_of_etchant": {"ωB97M-V": 3.7, "PBE0-D3(BJ)": 3.4, "r²SCAN-D4": 4.1, "LC-ωPBE-D3(BJ)": 3.6, "ωB97M-V in C-PCM": 3.0}}], "another_path": {"mechanism": "associative: the centre takes a new group, and the bond breaks afterwards", "points": ["the reactants' complex", "saddle 1", "intermediate 1", {"point": "saddle 4", "what": "Between the two ends of its descents, Si2–O5 breaks and H31 moves from O18 to O5.", "unstable_mode_per_cm": "44i", "that_mode_mostly_changes": ["Si2–O5"], "free_energy_at_25_C_kJ_per_mol": {"ωB97M-V": 53.9, "PBE0-D3(BJ)": 54.8, "r²SCAN-D4": 49.7, "LC-ωPBE-D3(BJ)": 55.9, "ωB97M-V in C-PCM": 61.3}, "energy_without_thermal_terms_by_ωB97M-V_kJ_per_mol": -28.1, "centre": "Si2", "centre's_charge": 2.1, "centre's_neighbours": [{"atoms": "Si2–O5", "group": "OH(Si), which leaves", "length_ang": 2.402, "bond_order": 0.17, "charge": -0.89, "hydrogen_bonds_accepted": 0}, {"atoms": "Si2–F1", "group": "F", "length_ang": 1.606, "bond_order": 0.63, "charge": -0.58, "hydrogen_bonds_accepted": 0, "angle_from_the_leaving_atom": 175}, {"atoms": "Si2–F3", "group": "F", "length_ang": 1.591, "bond_order": 0.64, "charge": -0.55, "hydrogen_bonds_accepted": 0, "angle_from_the_leaving_atom": 77}, {"atoms": "Si2–F4", "group": "F", "length_ang": 1.585, "bond_order": 0.67, "charge": -0.56, "hydrogen_bonds_accepted": 0, "angle_from_the_leaving_atom": 78}, {"atoms": "Si2–O15", "group": "O(P)", "length_ang": 1.609, "bond_order": 0.72, "charge": -0.98, "hydrogen_bonds_accepted": 0, "angle_from_the_leaving_atom": 81}]}, "the products' complex"], "barrier_at_25_C_kJ_per_mol": {"ωB97M-V": 53.9, "PBE0-D3(BJ)": 54.8, "r²SCAN-D4": 49.9, "LC-ωPBE-D3(BJ)": 55.9, "ωB97M-V in C-PCM": 61.3}}, "other_minima": [{"point": "intermediate 3", "what": "an adduct", "molecules": "Si₅H₁₃PO₉F₃⁻ + H₃O⁺ + H₂O", "free_energy_at_25_C_kJ_per_mol": {"ωB97M-V": 19.4, "PBE0-D3(BJ)": 26.8, "r²SCAN-D4": 17.7, "LC-ωPBE-D3(BJ)": 17.7, "ωB97M-V in C-PCM": 27.4}, "energy_without_thermal_terms_by_ωB97M-V_kJ_per_mol": -69.9, "centre": "Si2", "centre's_charge": 1.95, "centre's_neighbours": [{"atoms": "Si2–O5", "group": "O(Si), which leaves", "length_ang": 1.717, "bond_order": 0.56, "charge": -1.02, "hydrogen_bonds_accepted": 0}, {"atoms": "Si2–F1", "group": "F", "length_ang": 1.675, "bond_order": 0.54, "charge": -0.63, "hydrogen_bonds_accepted": 0, "angle_from_the_leaving_atom": 175}, {"atoms": "Si2–F3", "group": "F", "length_ang": 1.716, "bond_order": 0.48, "charge": -0.6, "hydrogen_bonds_accepted": 1, "angle_from_the_leaving_atom": 89}, {"atoms": "Si2–F4", "group": "F", "length_ang": 1.679, "bond_order": 0.52, "charge": -0.62, "hydrogen_bonds_accepted": 0, "angle_from_the_leaving_atom": 92}, {"atoms": "Si2–O13", "group": "O(P)", "length_ang": 1.757, "bond_order": 0.53, "charge": -0.96, "hydrogen_bonds_accepted": 0, "angle_from_the_leaving_atom": 94}, {"atoms": "Si2–O19", "group": "OH₂", "length_ang": 1.969, "bond_order": 0.35, "charge": -0.66, "hydrogen_bonds_accepted": 0, "angle_from_the_leaving_atom": 88}]}], "ways_into_side_wells": [{"from": "intermediate 1", "to": "intermediate 3", "point": "saddle 5", "what": "Between the two ends of its descents, Si2–O20 forms.", "unstable_mode_per_cm": "50i", "that_mode_mostly_changes": ["Si2–O20"], "free_energy_at_25_C_kJ_per_mol": {"ωB97M-V": 36.6, "PBE0-D3(BJ)": 40.4, "r²SCAN-D4": 35.1, "LC-ωPBE-D3(BJ)": 34.0, "ωB97M-V in C-PCM": 48.1}, "energy_without_thermal_terms_by_ωB97M-V_kJ_per_mol": -40.6, "centre": "Si2", "centre's_charge": 2.0, "centre's_neighbours": [{"atoms": "Si2–O5", "group": "O(Si), which leaves", "length_ang": 1.667, "bond_order": 0.65, "charge": -1.02, "hydrogen_bonds_accepted": 0}, {"atoms": "Si2–F1", "group": "F", "length_ang": 1.649, "bond_order": 0.58, "charge": -0.6, "hydrogen_bonds_accepted": 0, "angle_from_the_leaving_atom": 149}, {"atoms": "Si2–F3", "group": "F", "length_ang": 1.627, "bond_order": 0.59, "charge": -0.6, "hydrogen_bonds_accepted": 0, "angle_from_the_leaving_atom": 107}, {"atoms": "Si2–F4", "group": "F", "length_ang": 1.67, "bond_order": 0.55, "charge": -0.63, "hydrogen_bonds_accepted": 0, "angle_from_the_leaving_atom": 90}, {"atoms": "Si2–O16", "group": "O(P)", "length_ang": 1.797, "bond_order": 0.48, "charge": -0.96, "hydrogen_bonds_accepted": 0, "angle_from_the_leaving_atom": 88}, {"atoms": "Si2–O20", "group": "OH₂", "length_ang": 2.813, "bond_order": 0.07, "charge": -0.68, "hydrogen_bonds_accepted": 1, "angle_from_the_leaving_atom": 75}], "other_imaginary_modes_counted_as_real_per_cm": ["116i", "20i"]}], "net_reaction": {"about": "That bond's reaction with the neutral reagent, between separate molecules in the continuum with no explicit water, each at 1 mol/L but for water, which is pure. Against eight measured equilibria, ωB97M-V's net reactions are 28 kJ/mol (109%) too favourable for the four in which HF replaces a borate's OH, and 6 (47%) off on average for the rest.", "smiles": "F[Si](F)(F)O[Si](O[SiH3])(O[SiH3])O[SiH3] + O=P(O)(O)O >> O=P(O)(O)O[Si](F)(F)F + O[Si](O[SiH3])(O[SiH3])O[SiH3]", "free_energy_at_25_C_kJ_per_mol": {"ωB97M-V": 19.7, "PBE0-D3(BJ)": 20.4, "r²SCAN-D4": 20.1, "LC-ωPBE-D3(BJ)": 21.7, "CCSD(T)": 19.5, "ωB97M-V in C-PCM": 20.7}, "energy_without_thermal_terms_by_ωB97M-V_kJ_per_mol": 25.2}, "other_saddles_or_held_points": {"about": "These are the structures' own B3LYP-D4 energies, with no thermal terms, above the reactants' complex. None is on the paths above.", "list": [{"between": ["an adduct", "an adduct"], "is_a_saddle": true, "energy_kJ_per_mol": 17.1, "changing_bonds_ang": ["O–H 1.19", "O–H 1.22"]}, {"between": ["the products' complex", "an adduct"], "is_a_saddle": true, "energy_kJ_per_mol": 18.6, "changing_bonds_ang": ["Si–O 2.75"]}]}, "starts_in_the_search": 8709, "doubts": ["Some of these results are doubtful; see the notes after them."], "series": ["SiF₃ bound to another Si through O, in which what changes is the group that leaves", "SiF₃–OSi(OSiH₃)₃ with each etchant"], "structures_ang": {"the separate cluster": ["F -1.234 0.571 3.240", "Si 0.135 0.261 2.510", "F 1.061 1.532 2.694", "F 0.820 -0.930 3.297", "O -0.087 -0.101 0.993", "Si -0.043 -0.088 -0.649", "O -0.627 1.321 -1.163", "Si -1.271 2.797 -0.791", "O 1.485 -0.266 -1.119", "Si 3.072 -0.450 -0.695", "O -0.945 -1.302 -1.184", "Si -1.932 -2.596 -0.898", "H -2.650 2.862 -1.323", "H -0.432 3.845 -1.413", "H -1.283 2.957 0.684", "H 3.536 -1.778 -1.153", "H 3.189 -0.346 0.780", "H 3.858 0.620 -1.348", "H -3.249 -2.328 -1.519", "H -2.084 -2.783 0.564", "H -1.317 -3.797 -1.507"], "the reactants' complex": ["F 3.024 -2.736 -0.187", "Si 1.976 -1.592 0.201", "F 1.652 -1.933 1.713", "F 2.841 -0.272 0.062", "O 0.767 -1.758 -0.816", "Si -0.357 -1.113 -1.804", "O -0.411 -1.981 -3.156", "Si 0.063 -3.295 -4.038", "O -0.007 0.410 -2.159", "Si -0.109 2.015 -1.774", "O -1.813 -1.226 -1.060", "Si -3.377 -1.429 -1.635", "O -0.236 -0.024 3.393", "P -0.720 0.233 1.932", "O -1.658 -1.001 1.657", "O -1.687 1.468 1.940", "O 0.381 0.371 0.933", "O 2.120 0.817 3.931", "O 2.018 2.402 1.709", "O -0.386 3.704 2.005", "H -1.120 -4.153 -4.273", "H 1.097 -4.044 -3.287", "H 0.609 -2.817 -5.327", "H 1.146 2.456 -1.133", "H -0.289 2.746 -3.051", "H -1.273 2.259 -0.898", "H -3.618 -0.451 -2.719", "H -4.269 -1.183 -0.484", "H -3.532 -2.810 -2.141", "H 0.722 0.281 3.617", "H -1.799 -1.157 0.690", "H -1.213 2.373 1.984", "H 2.279 1.434 3.175", "H 2.788 0.119 3.840", "H 2.733 2.686 1.121", "H 1.544 1.670 1.244", "H 0.549 3.392 1.922", "H -0.437 4.140 2.870"], "saddle 1": ["F 2.759 -2.682 -0.112", "Si 1.737 -1.487 0.286", "F 1.298 -2.046 1.715", "F 2.797 -0.297 0.313", "O 0.696 -1.584 -0.930", "Si -0.513 -1.004 -1.849", "O -0.538 -1.811 -3.243", "Si 0.050 -3.084 -4.120", "O -0.349 0.565 -2.132", "Si 0.256 2.068 -1.822", "O -1.935 -1.292 -1.080", "Si -3.436 -1.822 -1.614", "O -0.376 0.055 3.364", "P -0.760 0.261 1.873", "O -1.768 -0.912 1.600", "O -1.605 1.564 1.724", "O 0.415 0.252 0.933", "O 1.932 0.860 4.047", "O 2.077 2.354 1.765", "O -0.268 3.728 2.035", "H 0.154 -4.279 -3.251", "H 1.384 -2.733 -4.657", "H -0.898 -3.335 -5.227", "H 1.653 1.964 -1.347", "H 0.221 2.817 -3.100", "H -0.587 2.753 -0.823", "H -3.902 -0.935 -2.702", "H -4.332 -1.745 -0.442", "H -3.315 -3.214 -2.098", "H 0.575 0.355 3.652", "H -1.917 -1.083 0.634", "H -1.095 2.449 1.860", "H 2.174 1.442 3.284", "H 2.585 0.143 4.043", "H 2.857 2.633 1.263", "H 1.667 1.621 1.256", "H 0.657 3.384 1.962", "H -0.346 4.073 2.938"], "intermediate 1": ["F 2.606 -2.435 0.059", "Si 1.469 -1.279 0.446", "F 1.083 -2.086 1.805", "F 2.638 -0.134 0.466", "O 0.611 -1.532 -0.930", "Si -0.637 -1.003 -1.811", "O -0.655 -1.762 -3.232", "Si 0.032 -2.822 -4.295", "O -0.592 0.588 -2.026", "Si 0.069 2.093 -1.919", "O -2.046 -1.382 -1.044", "Si -3.429 -2.178 -1.561", "O -0.542 0.083 3.357", "P -0.863 0.276 1.866", "O -2.008 -0.747 1.582", "O -1.434 1.682 1.569", "O 0.336 0.043 0.956", "O 1.658 0.877 4.190", "O 2.527 2.211 1.997", "O 0.199 3.589 1.703", "H 1.073 -3.617 -3.602", "H 0.636 -2.057 -5.410", "H -1.033 -3.711 -4.808", "H 1.341 2.040 -1.167", "H 0.322 2.584 -3.294", "H -0.895 2.985 -1.241", "H -4.002 -1.459 -2.720", "H -4.358 -2.157 -0.413", "H -3.083 -3.567 -1.936", "H 0.405 0.414 3.718", "H -2.127 -0.970 0.619", "H -0.769 2.491 1.635", "H 2.069 1.382 3.439", "H 2.252 0.128 4.358", "H 3.379 2.677 1.990", "H 2.608 1.494 1.340", "H 1.087 3.159 1.797", "H 0.072 4.104 2.516"], "saddle 2": ["F 2.623 -2.289 -1.685", "Si 1.486 -1.698 -0.630", "F 2.508 -0.514 -0.173", "F 1.346 -3.148 0.082", "O 0.355 -1.068 0.682", "Si 0.480 0.329 1.581", "O -0.816 0.339 2.534", "Si -1.948 1.192 3.380", "O 1.806 0.281 2.495", "Si 3.443 0.468 2.610", "O 0.481 1.607 0.606", "Si 0.845 2.517 -0.715", "O 0.425 -1.332 -1.842", "P -1.077 -1.078 -2.239", "O -1.976 -2.159 -1.755", "O -1.446 0.341 -1.700", "O -1.054 -0.982 -3.792", "O 0.650 0.681 -4.777", "O -3.040 0.385 0.317", "O -1.723 -2.297 0.876", "H -2.239 2.472 2.697", "H -1.417 1.464 4.737", "H -3.170 0.365 3.482", "H 4.110 -0.830 2.366", "H 3.910 1.478 1.633", "H 3.737 0.927 3.987", "H 1.315 1.664 -1.828", "H 1.919 3.467 -0.340", "H -0.364 3.268 -1.118", "H 1.425 0.225 -5.143", "H -1.955 -2.418 -0.092", "H -2.081 0.365 -0.899", "H -0.374 -0.330 -4.192", "H 1.000 1.221 -4.049", "H -2.956 -0.482 0.751", "H -3.968 0.438 0.038", "H -1.637 -3.179 1.274", "H -0.622 -1.692 0.842"], "intermediate 2": ["F 2.743 -1.912 -1.763", "Si 1.536 -1.431 -0.746", "F 2.434 -0.200 -0.188", "F 1.447 -2.886 -0.052", "O 0.298 -0.889 0.585", "Si 0.300 0.508 1.522", "O -1.040 0.426 2.413", "Si -1.704 -0.098 3.840", "O 1.589 0.509 2.480", "Si 3.218 0.692 2.696", "O 0.242 1.777 0.551", "Si 0.583 2.740 -0.743", "O 0.481 -1.082 -1.952", "P -1.015 -0.957 -2.440", "O -1.831 -2.132 -2.045", "O -1.543 0.409 -1.896", "O -0.902 -0.805 -3.985", "O 0.703 1.012 -4.856", "O -3.126 0.256 0.130", "O -1.820 -2.236 0.654", "H -1.220 -1.467 4.133", "H -3.172 -0.094 3.667", "H -1.309 0.824 4.928", "H 3.898 -0.598 2.440", "H 3.733 1.737 1.783", "H 3.428 1.100 4.103", "H 1.571 3.756 -0.311", "H -0.666 3.404 -1.172", "H 1.151 1.937 -1.847", "H 1.505 0.625 -5.244", "H -1.935 -2.427 -0.312", "H -2.916 -0.621 0.510", "H -0.260 -0.089 -4.332", "H 1.020 1.538 -4.103", "H -2.158 0.368 -1.078", "H -2.873 0.887 0.824", "H -1.833 -3.083 1.125", "H -0.554 -1.498 0.682"], "saddle 3": ["F 2.873 -1.781 -1.899", "Si 1.727 -1.416 -0.821", "F 2.525 -0.291 -0.021", "F 1.574 -2.846 -0.144", "O 0.259 -0.933 0.854", "Si 0.080 0.577 1.484", "O -1.355 0.649 2.241", "Si -2.054 0.643 3.748", "O 1.258 0.861 2.547", "Si 2.853 0.933 2.964", "O 0.090 1.657 0.294", "Si 0.621 2.677 -0.878", "O 0.553 -0.879 -1.785", "P -0.851 -1.127 -2.486", "O -1.428 -2.438 -2.105", "O -1.718 0.111 -2.114", "O -0.551 -1.010 -4.006", "O 1.342 0.565 -4.722", "O -3.144 -0.089 0.008", "O -1.840 -2.471 0.578", "H -1.778 1.931 4.424", "H -1.503 -0.475 4.547", "H -3.509 0.468 3.547", "H 3.434 -0.429 2.958", "H 3.582 1.801 2.010", "H 2.927 1.506 4.326", "H 1.442 3.743 -0.258", "H -0.557 3.272 -1.546", "H 1.441 1.937 -1.864", "H 2.158 0.064 -4.889", "H -1.742 -2.677 -0.384", "H -2.915 -0.992 0.321", "H 0.204 -0.374 -4.290", "H 1.562 1.158 -3.984", "H -2.274 0.051 -1.249", "H -2.798 0.491 0.709", "H -1.951 -3.314 1.044", "H -0.536 -1.553 0.839"], "the products' complex": ["F 1.208 -2.591 -2.067", "Si 2.252 -2.263 -0.855", "F 3.773 -1.892 -1.303", "F 2.659 -3.893 -0.750", "O 0.039 -0.584 1.807", "Si -1.189 -0.072 0.875", "O -2.553 -0.134 1.736", "Si -4.169 0.155 1.908", "O -1.324 -1.027 -0.458", "Si -1.946 -2.524 -0.871", "O -0.894 1.423 0.353", "Si -1.321 2.937 -0.137", "O 1.717 1.899 -1.569", "P 1.468 0.502 -2.024", "O 1.817 -0.536 -0.951", "O 2.319 0.286 -3.341", "O -0.016 0.248 -2.492", "O 2.537 2.708 0.647", "O 1.926 1.241 2.571", "O 1.779 -2.217 0.739", "H -4.765 0.453 0.584", "H -4.354 1.310 2.816", "H -4.796 -1.054 2.488", "H -1.918 -2.606 -2.345", "H -3.335 -2.611 -0.365", "H -1.116 -3.585 -0.261", "H -0.261 3.880 0.282", "H -2.606 3.304 0.506", "H -1.476 2.959 -1.608", "H 2.691 0.708 2.839", "H 2.184 2.334 -0.264", "H 2.108 -0.504 -3.869", "H 2.263 2.066 1.445", "H 2.106 3.568 0.796", "H 1.855 -3.059 1.212", "H 0.703 -1.219 1.406", "H 1.219 0.590 2.333", "H -0.587 -0.199 -1.817"], "saddle 4": ["F -3.840 1.492 -1.054", "Si -2.658 0.720 -0.288", "F -2.121 1.894 0.642", "F -3.488 -0.406 0.457", "O -0.973 -0.368 1.033", "Si 0.379 0.390 1.540", "O 0.932 1.373 0.351", "Si 0.873 2.961 -0.151", "O 1.515 -0.694 1.887", "Si 2.810 -1.677 1.623", "O 0.042 1.289 2.838", "Si -1.094 1.999 3.803", "O -1.363 -1.542 -3.178", "P -1.455 0.010 -3.031", "O -1.669 0.242 -1.463", "O -0.057 0.647 -3.315", "O -2.520 0.592 -3.862", "O -0.893 -2.890 0.466", "O 1.867 -0.194 -1.767", "O 0.574 -2.597 -1.815", "H 2.204 3.289 -0.705", "H -0.160 3.100 -1.199", "H 0.558 3.831 1.004", "H 3.420 -1.991 2.934", "H 3.793 -0.983 0.758", "H 2.353 -2.923 0.966", "H -0.558 2.026 5.182", "H -2.351 1.216 3.762", "H -1.344 3.381 3.333", "H 1.186 -1.824 -1.738", "H -0.942 -1.363 0.840", "H 0.724 0.328 -2.755", "H -0.421 -3.401 1.141", "H -0.310 -2.905 -0.331", "H 2.789 -0.056 -2.038", "H 1.726 0.355 -0.967", "H 1.081 -3.312 -2.231", "H -0.610 -2.006 -2.672"], "intermediate 3": ["F 0.903 0.255 3.927", "Si 0.567 0.017 2.303", "F 1.396 -1.482 2.394", "F 0.006 1.595 2.182", "O 0.372 -0.237 0.617", "Si 0.231 0.563 -0.748", "O 0.831 2.066 -0.753", "Si 0.746 3.592 -0.131", "O -1.374 0.634 -1.123", "Si -2.282 1.108 -2.442", "O 0.996 -0.243 -1.952", "Si 1.895 0.211 -3.282", "O -0.990 -0.687 2.709", "P -2.207 -1.227 1.941", "O -2.818 -0.079 1.050", "O -3.338 -1.488 3.013", "O -1.975 -2.495 1.188", "O 0.371 -3.399 0.932", "O 2.347 0.771 1.927", "O 1.098 -3.019 -1.469", "H 1.128 4.525 -1.217", "H -0.634 3.890 0.316", "H 1.697 3.733 0.994", "H -1.890 0.298 -3.617", "H -3.696 0.873 -2.085", "H -2.036 2.543 -2.709", "H 2.093 -1.008 -4.093", "H 3.196 0.759 -2.839", "H 1.147 1.234 -4.048", "H -0.614 -3.089 1.014", "H -2.293 0.177 0.246", "H -3.558 -0.735 3.588", "H 0.660 -3.254 -0.055", "H 0.879 -2.743 1.482", "H 2.516 1.648 2.313", "H 3.092 0.203 2.190", "H 1.035 -2.059 -1.666", "H 0.503 -3.453 -2.101"], "saddle 5": ["F -2.686 0.536 1.132", "Si -1.461 -0.566 1.202", "F -2.228 -1.999 1.261", "F -1.391 -0.316 2.851", "O 0.175 -0.888 1.180", "Si 1.411 -0.966 0.147", "O 1.512 0.414 -0.720", "Si 1.660 0.976 -2.273", "O 2.771 -1.115 1.021", "Si 3.326 -1.010 2.572", "O 1.311 -2.225 -0.864", "Si 0.439 -3.528 -1.364", "O -2.751 1.313 -1.854", "P -2.327 -0.111 -1.749", "O -3.552 -1.110 -1.621", "O -1.407 -0.504 -0.594", "O -1.561 -0.463 -3.089", "O 0.771 2.626 3.329", "O -1.878 3.183 -0.413", "O -0.231 1.950 0.936", "H 2.964 1.668 -2.396", "H 1.594 -0.152 -3.227", "H 0.559 1.933 -2.516", "H 4.800 -1.124 2.526", "H 2.938 0.294 3.162", "H 2.758 -2.109 3.389", "H -0.401 -3.140 -2.524", "H -0.427 -4.017 -0.268", "H 1.389 -4.584 -1.779", "H -1.444 3.847 -0.976", "H -4.278 -0.962 -2.252", "H 1.481 1.990 3.518", "H 0.120 2.480 4.034", "H -2.247 2.434 -1.030", "H 0.529 1.662 0.397", "H -1.131 2.717 0.200", "H 0.127 2.244 1.818", "H -1.236 -1.378 -3.166"]}, "notes_on_the_results": {"doubts": ["For saddle 5: a further imaginary mode of 116i cm⁻¹ remained, though it was pushed along that mode and relaxed again."]}, "run_times": ["search by a learned potential (OrbMol-v2) plus a model of solvation (38 atoms): 1,282 s on 32 vCPUs (AMD EPYC).", "convergence of saddles, with the descents to their ends, by B3LYP-D4 in C-PCM water, in PySCF, 9 runs (38 atoms): 1,101 to 5,089 s each on 32 vCPUs (AMD EPYC, Intel Xeon).", "relaxation of the lowest candidates by B3LYP-D4 in C-PCM water, in PySCF, 8 runs (38 atoms): 368 to 3,067 s each on 32 vCPUs (AMD EPYC, Intel Xeon).", "vibrations by B3LYP-D4 in C-PCM water, in PySCF, 22 runs (38 atoms): 1,485 to 2,453 s each on 32 vCPUs (AMD EPYC, Intel Xeon).", "def2-TZVPD single points in PySCF, in four functionals in SMD water, and in ωB97M-V also in C-PCM and a vacuum, 12 runs (38 atoms): 954 to 1,342 s each on 16 vCPUs (AMD EPYC, Intel Xeon).", "search by a learned potential (OrbMol-v2) plus a model of solvation, 5 runs (11 to 21 atoms): 78 to 428 s each on 16 vCPUs (AMD EPYC, Intel Xeon).", "relaxation of the lowest candidates by B3LYP-D4 in C-PCM water, in PySCF, 2 runs (18 to 21 atoms): 395 to 678 s each on 8 vCPUs (AMD EPYC, Intel Xeon).", "vibrations by B3LYP-D4 in C-PCM water, in PySCF, 5 runs (11 to 21 atoms): 85 to 493 s each on 16 vCPUs (AMD EPYC).", "relaxation of the lowest candidates by B3LYP-D4 in C-PCM water, in PySCF, 4 runs (8 to 17 atoms): 66 to 437 s each on 4 vCPUs (AMD EPYC, Intel Xeon).", "def2-TZVPD single points in PySCF, in four functionals in SMD water, and in ωB97M-V also in C-PCM and a vacuum, 6 runs (8 to 21 atoms): 177 to 788 s each on 4 vCPUs (AMD EPYC, Intel Xeon).", "search by a learned potential (OrbMol-v2) plus a model of solvation (8 atoms): 161 s on 4 vCPUs (AMD EPYC).", "vibrations by B3LYP-D4 in C-PCM water, in PySCF (8 atoms): 79 s on 4 vCPUs (AMD EPYC)."]}